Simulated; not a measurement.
{"series": "Capture at the levels of Zn_i in SiGe, ordered as zinc blende (the real alloy is random)", "what_changes": "the charge", "about": "These values are gathered from the members' own records, and the series may have further members that aren't given here. A pair of members is compared in the methods that have both. The methods disagree on it if two put it in opposite orders, each by more than any stated margin, and it's otherwise too close to tell if one is within that margin. Signs are counted likewise. A percentage is null where the mean size is within the margin. Agreement between methods doesn't show that they're right.", "quantities": [{"quantity": "the level above the valence band, in eV", "methods_and_checks": ["DFT, in supercells of 120 to 224 sites, with the screened hybrid HSE06, r²SCAN with 1/ε∞ of exact exchange (DD-r²SCAN), the middle-range hybrid HISS and plain r²SCAN. Each has its own band edges and its own curves, along the line between the two charges' minima. A small v is a vacancy. HSE06's levels passed their lab check, missing 55 measured ones, mostly in Si, Ge and GaN, by 0.13 eV on average (10% of the gap), while HISS's and r²SCAN's failed it. HSE06's differences within a host missed by 0.14 eV, nearly their own mean size, its only three in oxides were about 0.4 eV too shallow, and no gate oxide or silicon nitride was checked."], "members": [{"member": "(+2/+1)", "note": "It's outside the gap in r²SCAN.", "HSE06": 0.15, "DD-r²SCAN": 0.08, "HISS": 0.33, "r²SCAN": -0.12}, {"member": "(+1/0)", "HSE06": 0.55, "DD-r²SCAN": 0.48, "HISS": 0.77, "r²SCAN": 0.25}], "agreement": {"margin": 0.03, "all methods": {"on_each_pair's_order": {"disagree": 0}}, "DD-r²SCAN against HSE06": {"on_each_member's_sign": {"disagree": 0}, "on_each_pair's_order": {"disagree": 0}, "mean_difference": -0.07, "mean_absolute_difference_as_percent_of_the_mean_size": 20.0, "mean_absolute_difference_in_changes_between_members_as_percent_of_their_mean_size": 0.0}, "HISS against HSE06": {"on_each_member's_sign": {"disagree": 0}, "on_each_pair's_order": {"disagree": 0}, "mean_difference": 0.2, "mean_absolute_difference_as_percent_of_the_mean_size": 57.1, "mean_absolute_difference_in_changes_between_members_as_percent_of_their_mean_size": 10.0}, "r²SCAN against HSE06": {"on_each_pair's_order": {"disagree": 0}, "mean_difference": -0.285, "mean_absolute_difference_as_percent_of_the_mean_size": 81.4, "mean_absolute_difference_in_changes_between_members_as_percent_of_their_mean_size": 7.5}}}, {"quantity": "the mean of the two charges' relaxation energies, in eV", "methods_and_checks": ["DFT, in supercells of 120 to 224 sites, with the screened hybrid HSE06, r²SCAN with 1/ε∞ of exact exchange (DD-r²SCAN), the middle-range hybrid HISS and plain r²SCAN. Each has its own band edges and its own curves, along the line between the two charges' minima. A small v is a vacancy. These missed their lab check: 20 in HSE06, mostly in GaN, were too large by 0.17 eV on average (53% of their mean), as an offset and not a factor, though changes within a host were good to 28%."], "members": [{"member": "(+2/+1)", "HSE06": 0.01, "DD-r²SCAN": 0.01, "HISS": 0.01, "r²SCAN": 0.01}, {"member": "(+1/0)", "HSE06": 0.02, "DD-r²SCAN": 0.02, "HISS": 0.02, "r²SCAN": 0.02}], "agreement": {"margin": 0.03, "all methods": {"on_each_member's_sign": {"agree": 0, "disagree": 0}, "on_each_pair's_order": {"agree": 0, "disagree": 0}}, "DD-r²SCAN against HSE06": {"on_each_member's_sign": {"agree": 0, "disagree": 0}, "on_each_pair's_order": {"agree": 0, "disagree": 0}, "mean_difference": 0.0, "mean_absolute_difference_as_percent_of_the_mean_size": null, "mean_absolute_difference_in_changes_between_members_as_percent_of_their_mean_size": null}, "HISS against HSE06": {"on_each_member's_sign": {"agree": 0, "disagree": 0}, "on_each_pair's_order": {"agree": 0, "disagree": 0}, "mean_difference": 0.0, "mean_absolute_difference_as_percent_of_the_mean_size": null, "mean_absolute_difference_in_changes_between_members_as_percent_of_their_mean_size": null}, "r²SCAN against HSE06": {"on_each_member's_sign": {"agree": 0, "disagree": 0}, "on_each_pair's_order": {"agree": 0, "disagree": 0}, "mean_difference": 0.0, "mean_absolute_difference_as_percent_of_the_mean_size": null, "mean_absolute_difference_in_changes_between_members_as_percent_of_their_mean_size": null}}}, {"quantity": "the classical barrier to capturing a hole, in eV, where the level is in the gap and the curves give one under 2.5", "methods_and_checks": ["DFT, in supercells of 120 to 224 sites, with the screened hybrid HSE06, r²SCAN with 1/ε∞ of exact exchange (DD-r²SCAN), the middle-range hybrid HISS and plain r²SCAN. Each has its own band edges and its own curves, along the line between the two charges' minima. A small v is a vacancy. These missed their lab check: half of 16 in HSE06 were 0.12 to 2.3 eV where the measured activation energy is under 0.09, so a high one doesn't show that the real capture is slow."], "members": [{"member": "(+2/+1)", "DD-r²SCAN": 0.07}, {"member": "(+1/0)", "note": "HSE06's is over 2.5."}]}]}